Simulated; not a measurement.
{"formula": "CaCoN3", "space_group": "C2/m", "property": "surface energy and band edges", "of": {"face": "(0 0 1)", "termination": "N, with N at 1.16 Å beneath it as cut"}, "method": {"name": "r²SCAN on a slab, with HSE06 for the band edges that are marked so", "program": "dft", "known_error": "Magnets with a gap are untested, and on ten faces of other crystals ionisation energies were on average 0.8 eV too low in r²SCAN and 0.4 eV off in HSE06, and up to 1.7 and 1.1 too low."}, "notes": ["The slab was started in the crystal's magnetic order, and no other was tried at the face.", "The moments are sizes, for each element's outermost atoms, however deep those lie. Each is within a sphere whose radius is about 0.4 of its atom's shortest bond, so a change in that bond at the face changes the value by that alone.", "The cut isn't flat, but goes round some atoms.", "The cut breaks 19.3 Ca–N (2.58 Å) bonds per nm², for the two new faces together.", "The slab's atoms weren't shaken in DFT, so any distortion that orders the orbitals at the face may have been missed. In our tests with a U on six faces whose ions have a choice of orbitals, shaking lowered two surface energies, by 12 and 23%.", "The slab is bare and stoichiometric. A learned potential (PET-OMat) chose its cut and starting positions, from which r²SCAN relaxed it, with its middle held. A reconstruction may have been missed.", "The remaining notes are on the crystal's structure and ground state.", "r²SCAN can choose the wrong magnetic order, or give one to a crystal that really has none."], "caution": "Some of these results are doubtful; see the notes after them.", "structure": {"cell": {"a": 11.216, "b": 3.69, "c": 7.451, "beta": 107.27}, "sites": [["Ca", "4i", 0.1752, 0, 0.3034], ["Co", "4i", 0.4557, 0, 0.3474], ["N", "4i", 0.3524, 0, 0.9481], ["N", "4i", 0.3769, 0, 0.5298], ["N", "4i", 0.3906, 0, 0.1108]], "relaxed_in": "r²SCAN", "starting_structure": "a calculated one from the Open Quantum Materials Database", "slab": {"atoms": 60, "thickness_A": 21.3, "surface_cell": {"a": 5.9, "b": 7.38, "gamma": 71.9}}}, "values": {"surface_energy_J_per_m2": 0.52, "ionisation_energy_eV": 4.68, "electron_affinity_eV": 4.2, "ionisation_energy_hse06_eV": 4.81, "electron_affinity_hse06_eV": 3.19, "gap_at_face_eV": 0.48, "tensile_surface_stress_averaged_over_directions_N_per_m": -0.3, "outer_atoms_move_out_from_slab_middle_A": {"N": -0.42}, "moment_within_spheres_of_topmost_atoms_μB": {"Co": 1.18}, "their_moment_within_spheres_in_the_crystal_μB": {"Co": 1.19}}, "ground_state": {"method": "r²SCAN", "program": "dft", "energy_above_hull_meV_per_atom": 29, "magnetic_order": "antiferromagnetic"}, "notes_on_the_results": {"notes": ["Those differ slightly, which adds to the error of any difference between the runs, and can by itself fail a check.", "Relaxing moves N atoms by up to 1.4 Å, so the values are of a face that has rearranged, and may no longer end as it was cut.", "The remaining notes are on the crystal's structure and ground state.", "Without a U, the gap in r²SCAN of a compound with moments on an open d shell can be several times too narrow."]}, "run_times": {"this_property": ["The learned potential PET-OMat, first guess at the structure, which DFT may not use (20 atoms): 10 s on 4 vCPUs (AMD EPYC).", "The learned potential PET-OMat, screening and relaxations of candidate slabs, 5 runs: from 13 s (at most 96 atoms) to 9.1 min (at most 96 atoms, 10 faces) on 16 vCPUs, summing to 24 min.", "r²SCAN relaxation in a fixed cell, 8 runs (spin-polarised, cell with vacuum): from 97 s (40 atoms, 12 k-points, 10 steps) to 17 min (120 atoms, 6 k-points, 8 steps) on 16 vCPUs (Intel Xeon), summing to 77 min.", "r²SCAN relaxation in a fixed cell (180 atoms, 10 k-points, spin-polarised, cell with vacuum, 7 steps): 17 min on 32 vCPUs (Intel Xeon).", "r²SCAN single point, 15 runs (spin-polarised): from 9 s (20 atoms, 100 k-points) to 25 min (180 atoms, 24 k-points, cell with vacuum) on 16 vCPUs, summing to 77 min.", "r²SCAN single point with band energies, 4 runs (spin-polarised): from 16 s (20 atoms, 36 k-points, bands at 1 k-point) to 4.1 min (60 atoms, 20 k-points, bands at 29 k-points, cell with vacuum) on 16 vCPUs, summing to 8.3 min.", "HSE06 single point with band energies (20 atoms, 36 k-points, bands at 6 k-points, spin-polarised): 83 s on 16 vCPUs (Intel Xeon).", "HSE06 single point, 2 runs (spin-polarised, cell with vacuum): 7.3 min (40 atoms, 9 k-points) and 8.4 min (80 atoms, 4 k-points) on 16 vCPUs (Intel Xeon).", "HSE06 single point (120 atoms, 3 k-points, spin-polarised, cell with vacuum): 27 min on 32 vCPUs (Intel Xeon).", "r²SCAN relaxation in a fixed cell (120 atoms, 6 k-points, spin-polarised, cell with vacuum, 10 steps): 3.9 h on 16 vCPUs (Intel Xeon).", "HSE06 single point, with its SCF unconverged, 2 runs (120 atoms, 3 k-points, spin-polarised, cell with vacuum): 49 to 85 min each on 32 vCPUs (Intel Xeon).", "Together these used 212 vCPU-hours.", "These runs were for 4 cuts of its faces together."]}}